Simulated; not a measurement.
{"step": "cyclo[CCCH2CH2CCCH2CH]* → CCH2CH2CCCH2CHC*", "face": "Ir(111)", "about": "Part of a network of reactions for the thermal atomic layer deposition of Ir on itself. The slab was cut from the crystal at rev-vdW-DF2's lattice (a = 3.859 Å), and is 11.1 Å thick, with its lowest 67% of atoms held. In rev-vdW-DF2's tests of this slab with Cl, CO and an adatom, a finer k-mesh than the energies' moved an energy of adsorption by up to 0.02 eV (1.0%), a wider cell (where the site was the same) by 0.05 eV (2.3%), and more held layers by 0.06 eV (2.9%), where the percentages are of those energies' mean size.", "method": "Plane-wave PAW DFT in our DFT code. rev-vdW-DF2 made the structures and vibrations, from starts that learned potentials proposed, and r²SCAN+rVV10, optB88-vdW and RPBE are single points on those structures. optB88-vdW is close kin to rev-vdW-DF2, so their agreement shows little, and RPBE has no dispersion, so it binds large fragments too weakly. A star marks what is adsorbed. Each fragment is alone in its cell on a clean face, where a film that grows is crowded and rough. Energies are electronic, with no zero-point energy unless they say so. The slab is Ir96, with its lowest 64 atoms held, in a cell of 1.03 nm² by 27.5 Å, with a dipole correction. Its k-mesh is 2×2 shifted for structures and 3×3 shifted for energies, which are extrapolated from a Gaussian smearing of 0.2 eV. Each energy had a search for lower electronic states. rev-vdW-DF2's also tested for a magnet, and the other methods have spin only where it found one. Wavenumbers are with the slab held still, so by the reduced mass the stretch of a bond to one of its atoms is too low, by up to about half where that atom is much the lighter. Reactants and products are each at their lowest found, and apart, from runs that aren't among those timed here. Atoms count as bonded within 1.22 times the sum of their covalent radii plus 0.1 Å, and hollows of different stacking aren't told apart.", "search": "The learned potential PET-MAD began 18 scans and 40 guesses with the bonds half made, and refined the lowest, which it also tried at 24 other places. Another learned potential climbed from 32 copies of the lowest tops. DFT tried 2 of the lowest paths, and a lower one may exist. Moves between sites and conformers are taken to be faster than the step. One calculator jumped between all these structures, which is the likely cause of any warning on its trajectory's energy.", "known_errors": ["Against 15 barriers of small molecules on Ru, Rh, Ir and NiAl, derived from measurements (three are those of functionals that match molecular beams, one of them RPBE), the mean absolute error was 0.41 eV (46% of the mean size) in rev-vdW-DF2, 0.50 (55%) in r²SCAN+rVV10, 0.35 (39%) in optB88-vdW and 0.16 (18%) in RPBE. On average rev-vdW-DF2 put the 7 from the gas 0.56 eV (77%) too low, the 5 splittings on the surface 0.29 eV (31%) too low and the 3 recombinations 0.28 eV (22%) too high. In rev-vdW-DF2, 29 differences between them of over 0.2 eV (0.87 on average) were 58% off, and 86% had the right sign. So rev-vdW-DF2 missed our pass mark (0.2 eV and 25%, with differences under 50% off and 85% right in sign). RPBE met it. Trends between faces are barely tested. No measured case had a halogen, a precursor or a large ligand, or was on Mo or a silicide.", "A random 162 steps were searched again on PET-MAD alone, about three times as hard and from another seed. In rev-vdW-DF2 its top was over 0.1 eV lower (about 14% of a typical barrier) in 24, and that much higher in 11. Only 10 of the lower ones were converged saddles that lead to the products, and those were at most 0.5 eV lower.", "As a test of the program alone, VASP made r²SCAN+rVV10 single points on the same structures for 1099 steps of smaller fragments without spin. Its barriers differed from our DFT code's by a mean 0.004 eV (0.6% of their mean size), and by at most 0.03."], "outcome": "The top is a saddle that was converged on DFT's forces, with a negative curvature along its mode. DFT relaxations from its two sides gave the structures before and after it. Those could stop at 0.05 eV/Å, so either may be a shelf and no true minimum.", "top_above_the_reactants_eV": {"rev-vdW-DF2": 1.03, "r²SCAN+rVV10": 1.01, "optB88-vdW": 1.07, "RPBE": 1.03, "range": "0.06 eV, 6% of their mean size (0.06 eV without RPBE)"}, "reaction_energy_eV": {"rev-vdW-DF2": -0.8, "r²SCAN+rVV10": -0.93, "optB88-vdW": -0.78, "RPBE": -0.93, "range": "0.15 eV, 17% of their mean size (0.15 eV without RPBE)", "signs": "agree"}, "rates": {"about": "By transition-state theory, at kT/h over the highest in free energy of the top and the two sides, with no tunnelling, diffusion or count of equivalent paths. Where two fragments meet, a constant is per site, and is to be multiplied by both coverages. The adsorbate's atoms vibrate harmonically on a rigid slab, with imaginary modes and those under 50 cm⁻¹ raised to that, which understates the entropy of what is loosely bound.", "°C": [200, 300, 400], "forward": {"rev-vdW-DF2_zero_point_change_to_the_top_eV": -0.07, "rev-vdW-DF2_prefactor_over_the_top_at_300_°C_per_s": "1.1e+13", "log10_rate_constant_per_s": {"rev-vdW-DF2": [2.8, 4.6, 5.9], "r²SCAN+rVV10": [2.9, 4.7, 6.0], "optB88-vdW": [2.3, 4.3, 5.6], "RPBE": [2.8, 4.6, 5.9], "range": [0.6, 0.4, 0.4], "range_without_RPBE": [0.6, 0.4, 0.4]}}, "backward": {"rev-vdW-DF2_zero_point_change_to_the_top_eV": -0.04, "rev-vdW-DF2_prefactor_over_the_top_at_300_°C_per_s": "7.0e+12", "log10_rate_constant_per_s": {"rev-vdW-DF2": [-6.3, -2.9, -0.5], "r²SCAN+rVV10": [-7.5, -3.9, -1.4], "optB88-vdW": [-6.5, -3.1, -0.7], "RPBE": [-7.6, -4.0, -1.5], "range": [1.3, 1.1, 1.0], "range_without_RPBE": [1.2, 1.0, 0.9]}}}, "in_rev-vdW-DF2": {"apart": {"cyclo[CCCH2CH2CCCH2CH]*": "C to 2 Ir (×4); C to 1 Ir", "CCH2CH2CCCH2CHC*": "C to 3 Ir (×2); C to 1 Ir; C to 2 Ir (×2)"}, "along_the_path": {"before": {"eV_against_the_top_on_the_structures_mesh": -1.02, "parting_C1–C2_Å": 1.43, "bonded": "C to 2 Ir (×4); C to 1 Ir"}, "top": {"eV_against_the_top_on_the_structures_mesh": 0.0, "parting_C1–C2_Å": 1.93, "bonded": "C to 3 Ir; C to 2 Ir (×3); C to 1 Ir"}, "after": {"eV_against_the_top_on_the_structures_mesh": -1.69, "parting_C1–C2_Å": 3.05, "bonded": "C to 3 Ir (×2); C to 2 Ir (×2); C to 1 Ir"}}, "at_the_top": {"bonds_to_the_slab_Å": {"C1–Ir(s)": [1.96, 2.1, 2.28], "C2–Ir(s)": [1.94, 2.06], "C9–Ir(s)": [2.05, 2.21], "C10–Ir(s)": [2.01, 2.29], "C14–Ir(s)": [2.19]}, "own_bonds_Å": {"C1–C2": 1.93, "C2–C3": 1.51, "C3–C6": 1.56, "C6–C9": 1.53, "C9–C10": 1.42, "C10–C11": 1.51, "C1–C14": 1.45, "C11–C14": 1.52}, "bader_charge_e": -0.68, "bader_charges_e": {"C1": -0.34, "C2": -0.25, "C3": 0.06, "C6": 0.04, "C9": -0.2, "C10": -0.19, "C11": 0.06, "C14": -0.06}, "work_function_eV": {"clean": 5.75, "with_it": 4.37}, "d_band_centre_of_the_bonded_atoms_when_clean_eV": -2.13, "largest_move_of_a_slab_atom_Å": 0.22, "wavenumbers_cm-1": "586i 125 181 239 263 280 321 331 402 421 425 455 526 579 588 695 707 797 855 862 899 927 964 975 1048 1066 1108 1132 1141 1150 1218 1232 1277 1307 1342 1404 1407 1427 2895 2919 2943 2963 2976 2986 3020", "structure_Å": "C1 0.00 0.00 1.39; C2 1.12 1.55 1.61; C3 0.88 2.18 2.96; H4 1.82 2.62 3.33; H5 0.60 1.39 3.68; C6 -0.22 3.28 2.86; H7 -0.73 3.39 3.84; H8 0.26 4.24 2.63; C9 -1.25 2.97 1.78; C10 -2.05 1.81 1.76; C11 -1.98 0.69 2.79; H12 -1.57 1.04 3.75; H13 -3.00 0.31 2.98; C14 -1.14 -0.42 2.18; H15 -1.04 -1.34 2.76; Ir(s) -0.38 1.69 0.20; Ir(s) 1.15 -0.84 0.05; Ir(s) -1.69 -0.80 0.10; Ir(s) 2.43 1.61 0.18; Ir(s) -1.70 4.06 0.10; Ir(s) -3.13 1.63 0.08"}}, "run_times": ["a search for a fragment's poses with the learned potential PET-MAD (111 atoms): 667 s on 16 vCPUs (AMD EPYC).", "a search for a step's saddles with the learned potential PET-MAD (111 atoms): 978 s on 16 vCPUs (AMD EPYC).", "rev-vdW-DF2 search for a saddle and its ends in our DFT code, with the learned potential PET-MAD choosing the steps (111 atoms): 1,036 s on 16 vCPUs (AMD EPYC).", "rev-vdW-DF2 relaxation of a slab in our DFT code (96 atoms): 58 s on 16 vCPUs (AMD EPYC).", "rev-vdW-DF2 single point on a slab in our DFT code, with a search for lower electronic states, 3 runs (96 to 111 atoms): 30 to 660 s each on 16 vCPUs (AMD EPYC).", "r²SCAN+rVV10 single point on a slab in our DFT code, with a search for lower electronic states, 2 runs (96 to 111 atoms): 206 to 319 s each on 16 vCPUs (AMD EPYC).", "optB88-vdW single point on a slab in our DFT code, with a search for lower electronic states, 2 runs (96 to 111 atoms): 52 to 111 s each on 16 vCPUs (AMD EPYC).", "RPBE single point on a slab in our DFT code, with a search for lower electronic states, 2 runs (96 to 111 atoms): 39 to 77 s each on 16 vCPUs (AMD EPYC).", "searches for saddles and their ends with a learned potential, and not DFT (111 atoms): 5 s on one shared H100.", "rev-vdW-DF2 force constants of an adsorbate by finite differences in our DFT code, 3 runs (111 atoms): 799 to 944 s each on 16 vCPUs (AMD EPYC)."]}